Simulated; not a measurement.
{"formula": "BaSr11Al4O16F4", "space_group": "P422", "property": "dielectric response", "method": {"name": "r²SCAN perturbation theory, at 0 K", "program": "dft", "known_error": "In our tests against measurements, in r²SCAN, electronic permittivities of main-group and closed-shell compounds were typically 4% too high (65 crystals), and static ones under 20 were 4% off (85, mostly measured at room temperature)."}, "notes": ["But for a few atoms, the crystal's cell is nearly 2 copies of a smaller one. The smaller cell's bands and phonon branches are folded into this one's zone, so a gap may be direct, or a state or mode lie at Γ, only by that folding.", "The indices and the reflectance, at normal incidence, hold well below the gap and above the vibrations, and the polarisability is by Clausius and Mossotti's relation. A single permittivity is a mean over directions, and the single index and the reflectance follow from the mean electronic permittivity. The principal indices are listed lowest first, and the birefringence is their spread.", "Tensors have x along a and y in the plane of a and b, and a Born tensor is that of the atom at its site's listed position, with a row for each direction of the field. An element's sites are numbered in the structure's order.", "The listed frequencies are harmonic, at Γ and transverse, with each degenerate set given once. Stability away from Γ wasn't calculated.", "The static permittivity is for a cell that keeps its shape, so it leaves out any part from a piezoelectric strain.", "The remaining notes are on the crystal's structure and ground state.", "The gap in r²SCAN is typically 20 to 30% too narrow, by our tests."], "values": {"static_permittivity": 16.5, "electronic_permittivity": 3.22, "ionic_permittivity": 13.3, "refractive_index": 1.79, "principal_refractive_indices": [1.787, 1.799, 1.799], "birefringence": 0.012, "reflectance_below_the_gap": 0.081, "electronic_polarisability_Å3_per_formula_unit": 52.3, "static_permittivity_tensor": [[17.4, 0, 0], [0, 17.4, 0], [0, 0, 14.8]], "electronic_permittivity_tensor": [[3.24, 0, 0], [0, 3.24, 0], [0, 0, 3.19]], "born_charges_e": [{"site": "Ba", "mean": 2.59, "tensor": [[2.75, 0, 0], [0, 2.75, 0], [0, 0, 2.28]]}, {"site": "Sr1", "mean": 2.49, "tensor": [[2.57, 0, 0], [0, 2.57, 0], [0, 0, 2.32]]}, {"site": "Sr2", "mean": 2.48, "tensor": [[2.61, 0, 0], [0, 2.61, 0], [0, 0, 2.2]]}, {"site": "Sr3", "mean": 2.47, "tensor": [[2.57, 0, 0], [0, 2.57, 0], [0, 0, 2.28]]}, {"site": "Sr4", "mean": 2.46, "tensor": [[2.41, -0.25, 0.02], [-0.25, 2.44, 0], [0, 0, 2.52]]}, {"site": "Al1", "mean": 2.42, "tensor": [[2.36, 0, 0], [0, 2.25, 0], [0, 0, 2.66]]}, {"site": "Al2", "mean": 2.42, "tensor": [[2.25, 0, 0], [0, 2.27, 0], [0, 0, 2.74]]}, {"site": "O1", "mean": -2.11, "tensor": [[-2.06, 0.19, -0.2], [0.19, -2.06, 0.2], [-0.17, 0.17, -2.21]]}, {"site": "O2", "mean": -2.13, "tensor": [[-2.04, 0.14, 0.22], [0.15, -2.16, -0.15], [0.19, -0.11, -2.18]]}, {"site": "F1", "mean": -1.37, "tensor": [[-1.42, 0.02, 0], [-0.02, -1.42, 0], [0, 0, -1.28]]}, {"site": "F2", "mean": -1.37, "tensor": [[-1.45, -0.03, 0], [0.03, -1.45, 0], [0, 0, -1.19]]}], "infrared_active_frequencies_cm-1": [46, 73, 75, 83, 88, 95, 99, 105, 119, 121, 129, 138, 153, 159, 172, 173, 176, 179, 183, 185, 191, 198, 211, 223, 240, 244, 248, 254, 287, 291, 299, 305, 325, 404, 426, 430, 432, 449, 455, 679, 692, 704, 723, 741, 817], "permittivity_that_each_adds": [0.09, 0.11, 1.12, 1.22, 0.2, 1.36, 0.03, 0.62, 0.04, 0.01, 0.77, 0.0, 0.01, 0.0, 0.02, 0.11, 0.07, 0.8, 0.82, 2.58, 0.01, 0.06, 0.44, 1.75, 0.04, 0.02, 0.02, 0.02, 0.01, 0.11, 0.0, 0.11, 0.01, 0.0, 0.03, 0.19, 0.0, 0.04, 0.0, 0.02, 0.0, 0.28, 0.0, 0.18, 0.0], "other_optical_frequencies_cm-1": [120, 127, 132, 137, 139, 143, 161, 163, 167, 191, 197, 221, 235, 238, 250, 257, 286, 314, 344, 353, 358, 419, 428, 456, 493, 687, 690, 698, 711, 732, 745], "highest_polar_longitudinal_frequency_cm-1": 823}, "structure": {"cell": {"a": 6.794, "c": 11.163}, "sites": [["Ba", "1a", 0, 0, 0], ["Sr", "1b", 0, 0, 0.5], ["Sr", "1c", 0.5, 0.5, 0], ["Sr", "1d", 0.5, 0.5, 0.5], ["Sr", "8p", 0.1689, 0.3327, 0.2513], ["Al", "2e", 0.5, 0, 0], ["Al", "2f", 0.5, 0, 0.5], ["O", "8p", 0.1423, 0.3586, 0.6015], ["O", "8p", 0.1447, 0.3625, 0.8972], ["F", "2g", 0, 0, 0.2566], ["F", "2h", 0.5, 0.5, 0.2535]], "relaxed_in": "r²SCAN", "starting_structure": "a calculated one from the Materials Project"}, "ground_state": {"method": "r²SCAN", "program": "dft", "energy_above_hull_meV_per_atom": 1, "magnetic_order": "none"}, "notes_on_the_results": {"notes": ["Of the 13.3 that the ions add to the mean permittivity, 2.58 comes from the vibration at 185 cm⁻¹ (kinetic energy 65% O, 24% Sr and 10% Al), 1.75 from that at 223 cm⁻¹ (53% O and 41% Sr) and 1.36 from that at 95 cm⁻¹ (58% Ba and 32% Sr). The lowest vibration that adds 0.1 or more is at 73 cm⁻¹ (96% Sr), and adds 0.11. The polar vibrations' mean frequency, weighted by what each adds and taken over inverse squares, is 123 cm⁻¹. That leaves out those under 73 cm⁻¹, which together add only 0.09.", "The lowest optical vibration's kinetic energy is 41% O, 30% Sr and 28% F, and the highest one's 55% O and 44% Al."]}, "run_times": {"this_property": ["r²SCAN DFPT Γ-point phonons, permittivity and Born charges with their ground state (36 atoms, 16 k-points, further k-points of its own for the field's response): 69 s on 16 vCPUs (AMD EPYC)."]}}